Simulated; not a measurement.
{"formula": "CsH", "space_group": "Fm-3m", "property": "relaxed structure and ground state", "method": {"name": "RPBE", "program": "dft", "in_general": "The crystal is relaxed with density functional theory in a plane-wave PAW code, using RPBE, a GGA functional, with spin. DFT starts from a learned potential's guess (PET-MAD or PET-OMat) where that lies near the starting structure, and from the starting structure too where the guess goes far. A few collinear magnetic orders are tried wherever a moment survives, and the relaxation keeps the starting symmetry unless such an order lowers it. All this is at 0 K, for perfectly ordered crystals, without zero-point energy, spin–orbit coupling, a Hubbard U or long-range dispersion forces."}, "values": {"volume_Å3_per_atom": 36.88, "density_g_per_cm3": 3.01, "formation_energy_eV_per_atom": -0.109, "band_gap_eV": 2.69, "least_direct_gap_eV": 2.69, "magnetic_order": "none"}, "structure": {"cell": {"a": 6.657}, "sites": [["Cs", "4a", 0, 0, 0], ["H", "4b", 0.5, 0.5, 0.5]], "relaxed_in": "RPBE", "starting_structure": "a measured one from the Crystallography Open Database", "before_relaxation": {"space_group": "Fm-3m", "cell": {"a": 6.376}, "sites": [["Cs", "4a", 0, 0, 0], ["H", "4b", 0.5, 0.5, 0.5]]}}, "measured": ["Measured at an unlisted temperature: a = 6.376 Å (Wyckoff, Crystal Structures, volume 1, 1963; COD 9008622). The relaxed volume is 13.8% larger."], "notes_on_the_results": {"notes": ["Relaxed CsH: space group Fm-3m, 2 atoms in the primitive cell, 36.88 Å³ per atom, 3.01 g/cm³", "Neighbours: Cs has 6 H at 3.33 Å [CsH₆ octahedron]. H has 6 Cs at 3.33 Å.", "Formation energy: −0.109 eV per atom, from bcc Cs (space group Im-3m) and H₂ molecules.", "Magnetism: no moments survive from a start with parallel spins.", "Band gap (RPBE): 2.69 eV, direct, at L."]}, "run_times": {"this_calculation": ["RPBE single point (2 atoms, 5×5×5 k-mesh, spin-polarised): 1 s on 4 vCPUs (AMD EPYC).", "RPBE relaxation, 3 runs (2 atoms): from 2 s (5×5×5 k-mesh, 5 steps) to 2 s (8×8×8 k-mesh, 2 steps) on 4 vCPUs (AMD EPYC), summing to 6 s.", "RPBE single point with band energies, 3 runs (2 atoms, 5×5×5 k-mesh): from 1 s (bands at 47 k-points) to 1 s (bands at 13 k-points) on 4 vCPUs (AMD EPYC), summing to 3 s.", "Together these used 40 vCPU-seconds."]}}